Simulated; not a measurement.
{"formula": "Ca2MgSi2O7", "space_group": "P-42_1m", "property": "relaxed structure and ground state", "method": {"name": "rev-vdW-DF2", "program": "VASP 6.6.1", "in_general": "The crystal is relaxed with density functional theory in VASP, a plane-wave PAW code, using rev-vdW-DF2, a nonlocal van der Waals functional, with spin. DFT starts from a learned potential's guess (PET-MAD or PET-OMat) where that lies near the starting structure, and from the starting structure too where the guess goes far. A few collinear magnetic orders are tried wherever a moment survives, and the relaxation keeps the starting symmetry unless such an order lowers it. All this is at 0 K, for perfectly ordered crystals, without zero-point energy, spin–orbit coupling or a Hubbard U. VASP gives the energies, forces and stresses, and our own optimiser moves the atoms and the cell, with the stress corrected for the finite cutoff."}, "structure": {"cell": {"a": 7.842, "c": 4.999}, "sites": [["Ca", "4e", 0.1681, 0.6681, 0.4957], ["Mg", "2a", 0, 0, 0], ["Si", "4e", 0.3587, 0.8587, 0.0693], ["O", "2c", 0, 0.5, 0.8107], ["O", "4e", 0.3583, 0.8583, 0.7466], ["O", "8f", 0.0821, 0.1838, 0.7786]], "relaxed_in": "rev-vdW-DF2", "starting_structure": "a calculated one from the Materials Project", "before_relaxation": {"space_group": "P-42_1m", "cell": {"a": 7.908, "c": 5.053}, "sites": [["Ca", "4e", 0.1699, 0.6699, 0.4973], ["Mg", "2a", 0, 0, 0], ["Si", "4e", 0.3591, 0.8591, 0.0693], ["O", "2c", 0, 0.5, 0.8135], ["O", "4e", 0.3573, 0.8573, 0.7495], ["O", "8f", 0.082, 0.1848, 0.7809]]}}, "values": {"volume_Å3_per_atom": 12.81, "density_g_per_cm3": 2.94, "formation_energy_eV_per_atom": -3.12, "band_gap_eV": 4.51, "least_direct_gap_eV": 4.97, "magnetic_order": "none"}, "notes_on_the_results": {"notes": ["Relaxed Ca₂MgSi₂O₇: space group P-42_1m, 24 atoms in the primitive cell, 12.81 Å³ per atom, 2.94 g/cm³", "Neighbours: Ca has 8 O at 2.39 to 2.72 Å. Mg has 4 O at 1.93 Å [MgO₄ tetrahedron]. Si has 4 O (1 at 1.61, 2 at 1.64 and 1 at 1.68 Å) [SiO₄ tetrahedron, angles 102 to 118°]. O1 has 2 Si at 1.68 Å (138° apart) and 2 Ca at 2.44 Å. O2 has 1 Si at 1.61 Å and 3 Ca (1 at 2.45 and 2 at 2.72 Å). O3 has 1 Si at 1.64 Å, 1 Mg at 1.93 Å and 2 Ca at 2.39 and 2.68 Å. The shortest Ca–Si distance is 3.00 Å, Mg–Si 3.04 Å, Si–Si 3.13 Å, Ca–Ca 3.73 Å and Ca–Mg 3.83 Å.", "Formation energy: −3.120 eV per atom, from fcc Ca (space group Fm-3m), hcp Mg (space group P6_3/mmc), Si (space group Fd-3m) and O₂ molecules.", "Magnetism: no moments survive from a start with parallel spins.", "Band gap (rev-vdW-DF2): 4.51 eV, indirect, from Z to Γ. The least direct gap is 4.97 eV, at Γ."]}, "run_times": {"this_calculation": ["The learned potential PET-MAD, first guess at the structure, which DFT may not use (24 atoms): 12 s on 4 vCPUs (Intel Xeon).", "VASP, rev-vdW-DF2 single point, 2 runs (24 atoms): 67 s (16 k-points, spin-polarised, light settings) and 69 s (72 k-points) on 32 vCPUs (Intel Xeon).", "The learned potential PET-OMat, finite-difference Hessian to precondition DFT's relaxation (24 atoms): 18 s on 4 vCPUs (Intel Xeon).", "VASP, rev-vdW-DF2 relaxation (24 atoms, 16 k-points, 3 steps): 2.8 min on 32 vCPUs (AMD EPYC).", "VASP, rev-vdW-DF2 single point with band energies (24 atoms, 45 k-points, bands at 51 k-points): 2.9 min on 32 vCPUs (AMD EPYC).", "Together these used 4.2 vCPU-hours."]}}